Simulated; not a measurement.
{"formula": "AgSn(SO4)2", "space_group": "R-3", "property": "band gap", "method": {"name": "HSE06, without phonons or spin–orbit coupling, but for the values that name the coupling", "program": "dft", "known_error": "We have no test on such magnets, and in our tests on 44 magnetic insulators of 3d metals HSE06 missed the measured gap by 0.7 eV on average."}, "notes": ["Whether the gap is direct is judged in the zone of the magnetic cell, which is twice as large as the crystal's primitive cell and folds its bands.", "That is with the moments along c, and is only an estimate, since a magnet's band edges may be other states in the two methods.", "The remaining notes are on the crystal's structure and ground state.", "r²SCAN can choose the wrong magnetic order, or give one to a crystal that really has none."], "structure": {"cell": {"a": 4.923, "c": 21.672}, "sites": [["Ag", "3a", 0, 0, 0], ["Sn", "3b", 0, 0, 0.5], ["S", "6c", 0, 0, 0.2529], ["O", "6c", 0, 0, 0.3197], ["O", "18f", 0.0093, 0.2897, 0.7714]], "relaxed_in": "r²SCAN", "starting_structure": "a calculated one from the Alexandria database"}, "values": {"band_gap_eV": 1.11, "gap_type": "indirect", "least_direct_gap_eV": 1.36, "band_gap_with_spin_orbit_eV": 1.11, "sizes_of_the_largest_moments_within_atomic_spheres_μB": {"Sn": 0.24}}, "ground_state": {"method": "r²SCAN", "program": "dft", "energy_above_hull_meV_per_atom": 108, "band_gap_eV": 0.35, "band_gap_with_spin_orbit_eV": 0.35, "magnetic_order": "antiferromagnetic"}, "notes_on_the_results": {"notes": ["Spin–orbit coupling doesn't change the gap in r²SCAN on this structure, and so is taken not to change HSE06's."]}, "run_times": {"this_property": ["HSE06 single point with band energies (24 atoms, 25 k-points, bands at 7 k-points, spin-polarised): 77 s on 16 vCPUs (AMD EPYC)."]}}